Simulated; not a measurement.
{"formula": "NaLuS2", "space_group": "R-3m", "property": "relaxed structure and ground state", "method": {"name": "revPBE", "program": "dft", "in_general": "The crystal is relaxed with density functional theory in a plane-wave PAW code, using revPBE, a GGA functional, with spin. DFT starts from a learned potential's guess (PET-MAD or PET-OMat) where that lies near the starting structure, and from the starting structure too where the guess goes far. A few collinear magnetic orders are tried wherever a moment survives, and the relaxation keeps the starting symmetry unless such an order lowers it. All this is at 0 K, for perfectly ordered crystals, without zero-point energy, spin–orbit coupling, a Hubbard U or long-range dispersion forces."}, "values": {"volume_Å3_per_atom": 22.8, "density_g_per_cm3": 4.77, "formation_energy_eV_per_atom": -1.776, "band_gap_eV": 2.48, "least_direct_gap_eV": 3.38, "magnetic_order": "none"}, "structure": {"cell": {"a": 3.942, "c": 20.336}, "sites": [["Na", "3a", 0, 0, 0], ["Lu", "3b", 0, 0, 0.5], ["S", "6c", 0, 0, 0.2401]], "relaxed_in": "revPBE", "starting_structure": "a measured one from the Crystallography Open Database", "before_relaxation": {"space_group": "R-3m", "cell": {"a": 3.891, "c": 19.85}, "sites": [["Na", "3a", 0, 0, 0], ["Lu", "3b", 0, 0, 0.5], ["S", "6c", 0, 0, 0.2415]]}}, "measured": ["Measured at 300 K: a = 3.891 Å and c = 19.850 Å (Fábry et al., Acta Crystallographica C, 2014; COD 2019541). The relaxed volume is 5.2% larger. In the measured cell, the relaxed fractional coordinates put every atom within 0.03 Å of its measured place."], "notes_on_the_results": {"notes": ["Relaxed NaLuS₂: space group R-3m, 4 atoms in the primitive cell, 22.80 Å³ per atom, 4.77 g/cm³", "Neighbours: Na has 6 S at 2.96 Å [NaS₆ octahedron, angles 83 to 97°]. Lu has 6 S at 2.72 Å [LuS₆ octahedron]. S has 3 Lu at 2.72 Å and 3 Na at 2.96 Å. The shortest Na–Na distance is 3.94 Å and Lu–Lu 3.94 Å.", "Formation energy: −1.776 eV per atom, from bcc Na (space group Im-3m), hcp Lu (space group P6_3/mmc) and orthorhombic S₈ (space group Fddd).", "Magnetism: no moments survive from a start with parallel spins.", "Band gap (revPBE): 2.48 eV, indirect, from Γ to the zone-boundary point k = (0, 0.5, 1). The least direct gap is 3.38 eV, at the zone-boundary point k = (0, 0.5, 1). Here k is in the reciprocal axes of the conventional cell."]}, "run_times": {"this_calculation": ["revPBE single point, 2 runs (4 atoms): 3 s (108 k-points, spin-polarised) and 3 s (500 k-points) on 4 vCPUs (AMD EPYC).", "revPBE relaxation (4 atoms, 108 k-points, 5 steps): 3 s on 4 vCPUs (AMD EPYC).", "revPBE single point with band energies, 2 runs (4 atoms, 108 k-points): 3 s (bands at 80 k-points) and 3 s (bands at 38 k-points) on 4 vCPUs (AMD EPYC).", "Together these used 60 vCPU-seconds."]}}